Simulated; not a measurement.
{"formula": "RaSr2Bi2", "space_group": "P-3m1", "property": "refractive index and optical absorption", "method": {"name": "r²SCAN with spin–orbit coupling, by independent particles, with the shift that would give HSE06's gap without the coupling, and without excitons, local fields or phonons", "program": "dft", "known_error": "In our tests it missed 15 measured gaps of compounds of Tl, Pb or Bi by 0.4 eV on average, mostly too low, and eight refractive indices were 4% too high."}, "notes": ["Each transition is smeared by 0.1 eV, which limits how well an onset is placed.", "The remaining notes are on the crystal's structure and ground state.", "Nearly all the compounds of Ra from which the hull is built are copies of like elements' compounds, so a missing competing phase is likelier than usual.", "Without spin–orbit coupling, the gap in r²SCAN+rVV10 of a compound of Pb, Bi or Po can be far wider than the real one, as it is in PbTe and Bi₂Te₃.", "With spin–orbit coupling a gap in r²SCAN+rVV10 is usually too narrow, so it needn't be nearer the real one than the gap without."], "values": {"refractive_index_at_long_wavelengths": 2.95, "electronic_permittivity": 8.72, "refractive_index_at_589_nm": 3.42, "refractive_index_at_589_nm_by_polarisation": {"across c": 3.26, "along c": 3.72}, "birefringence_at_long_wavelengths": 0.078, "birefringence_at_589_nm": 0.461, "abbe_number": null, "onset_of_direct_absorption_at_1_per_μm_eV": 1.16, "onset_above_band_gap_eV": 0.19, "onset_of_direct_absorption_at_10_per_μm_eV": 1.66, "direct_absorption_at_589_nm_per_μm": 22, "efficiency_of_an_ideal_solar_cell_0.5_μm_thick_by_direct_absorption_percent": 26.9}, "structure": {"cell": {"a": 5.526, "c": 8.632}, "sites": [["Ra", "1a", 0, 0, 0], ["Sr", "2d", "1/3", "2/3", 0.3557], ["Bi", "2d", "1/3", "2/3", 0.7584]], "relaxed_in": "r²SCAN+rVV10", "starting_structure": "a guess, made by putting other elements into another crystal's structure, with its cell estimated from like compounds, by learned potentials and a fit to DFT's volumes"}, "ground_state": {"method": "r²SCAN+rVV10", "program": "dft", "energy_above_hull_meV_per_atom": 0, "magnetic_order": "none"}, "notes_on_the_results": {"notes": ["Every transition is moved down by 0.03 eV, which without the coupling would make the least direct gap 1.29 eV, as in HSE06. The coupling narrows r²SCAN's least direct gap by 0.32 eV, to 1.00 eV, which the shift makes 0.97 eV. It narrows r²SCAN's band gap by 0.32 eV, and the same change turns the 1.29 eV in HSE06 into 0.97 eV.", "Some polarisation reaches 1 per μm at 1.04 eV, and at 1.27 eV all of them do, a spread of 0.23 eV. By axis, it is first reached at 1.27 eV across c and 1.04 eV along c.", "Up to 8 eV, the mean ε₂, smoothed by 0.1 eV, has peaks of 9.8 at 3.2 eV and 2.7 at 7.1 eV.", "Light of 589 nm lies above the direct gap, so the index there is the real part of a complex one, which we haven't tested and which can change fast with the wavelength. The mean index doesn't rise from 656 nm to 486, where it is 3.58 and 3.15, so it has no Abbe number.", "Sunlight (AM1.5G) offers 49.9 mA/cm² above the band gap of 0.97 eV, of which a film 500 nm thick on a mirror, with no reflection at its front, absorbs 43.1. With only the radiative loss of a perfect absorber with that gap, a film's efficiency would be 26.9%.", "Without the coupling, by the same functional and shift, absorption would reach 1 per μm at 1.51 eV, which is 0.22 eV above its band gap of 1.29 eV; the spread between polarisations would be 0.29 eV; at 589 nm the absorption would be 18 per μm and the index 3.84; a film's efficiency would be 28.0%."]}, "run_times": {"this_property": ["r²SCAN single point, 2 runs (5 atoms): 5 s (48 k-points) and 13 s (240 k-points) on 4 vCPUs (Intel Xeon).", "r²SCAN single point with band energies, 3 runs (5 atoms, 48 k-points): from 7 s (bands at 10 k-points) to 12 s (bands at 19 k-points) on 4 vCPUs (Intel Xeon), summing to 31 s.", "HSE06 single point with band energies (5 atoms, 100 k-points, bands at 5 k-points): 38 s on 16 vCPUs (Intel Xeon).", "r²SCAN+SOC single point with band energies (5 atoms, 48 k-points, with a search for the band edges over many further k-points): 65 s on 16 vCPUs (Intel Xeon).", "r²SCAN+SOC single point with independent-particle optics (5 atoms, 144 k-points, 9,216-point k-mesh for the optics, 106 empty bands): 20 min on 32 vCPUs (Intel Xeon).", "r²SCAN single point with independent-particle optics (5 atoms, 144 k-points, 9,216-point k-mesh for the optics, 53 empty bands): 3.6 min on 16 vCPUs (Intel Xeon).", "r²SCAN single point with independent-particle optics (5 atoms, 100 k-points, 53 empty bands, k·p interpolation between the k-points): 7.0 min on 4 vCPUs (Intel Xeon).", "Together these used 13 vCPU-hours."]}}